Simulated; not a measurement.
{"formula": "CaMn2(P2O7)2", "space_group": "P1", "property": "orbital make-up of the electronic states", "method": {"name": "r²SCAN+U (U = 1.7 eV on Mn), with Löwdin's projections of the states", "program": "our DFT code", "known_error": "In our tests on eleven compounds of Cr to Ni, VASP's U, which acts on other orbitals than our DFT code's, gave the d states 1 to 9 points more of the valence edge, in one made the lowest empty state another band's, and moved the d states' centre up by up to 0.4 eV and the anion's p down by up to 0.6 in the five where those were compared, while another choice of orbitals often changes a share by 10 to 60% of itself."}, "notes": ["Our DFT code projects the states on free atoms' orbitals, made orthogonal by Löwdin's method, and our own script averages over energy, so counts and shares are approximate.", "A shell's centre is the mean energy of the middle 80% of its filled states, over all its element's atoms, and its marks are the means around their 10% and 90% points. Its count includes its share of the bonds, so a formally empty shell has one too.", "What a shell has below the lowest energy that is counted, as in the 2s bands of N, O and F, is left out, so its count can be short.", "Energies are from the valence-band top, and states are counted down to −12 eV. A shell may have gaps between its marks, so its centre is a mean and needn't be a level. Weight in a distant band can pull a mark far out, and the centre too.", "The U lowers the filled states of the shell that it acts on and raises the empty ones, so these figures depend on its size.", "The shares of the highest filled and the lowest empty state are means over any states that are degenerate with them. Those within 0.3 eV can differ, since a flatter band nearby can outweigh that state.", "The rest of the states lies in shells that aren't named, such as most elements' outer s, or in no orbital, as between the atoms. Most metals' empty p shells aren't projected on, so their neighbours' counts and shares take in part of that weight.", "The empty d shell of Ca is projected on for the shares, and not for the counts.", "The d shell of Ca is wide enough to take in part of the neighbours' states, so its weight in the filled states can be too high.", "The remaining notes are on the crystal's structure and ground state.", "In our tests on oxides, the gap in r²SCAN with a U missed measured ones by 0.5 eV on average, and was about as often too wide as too narrow.", "r²SCAN+U can choose the wrong magnetic order, or give one to a crystal that really has none."], "caution": "The crystal's structure or ground state is in some doubt; see the notes after the results.", "values": {"filled_shells": {"Mn 3d": {"electrons_per_atom": 4.9, "centre_eV": -3.41, "lower_mark_eV": -6.1, "upper_mark_eV": -0.8}, "P 3p": {"electrons_per_atom": 1.1, "centre_eV": -5.62, "lower_mark_eV": -9.4, "upper_mark_eV": -2.3}, "O 2p": {"electrons_per_atom": 5.1, "centre_eV": -3.21, "lower_mark_eV": -7.0, "upper_mark_eV": -0.8}}, "shares_within_0.3_eV_of_the_valence_band_top_percent": {"O 2p": 79, "Mn 3d": 17, "P 3p": 1, "the rest": 3}, "shares_within_0.3_eV_of_the_conduction_band_bottom_percent": {"Mn 3d": 60, "O 2p": 27, "P 3p": 2, "the rest": 10}, "shares_of_the_highest_filled_state_percent": {"O 2p": 71, "Mn 3d": 25, "P 3p": 1, "the rest": 4}, "shares_of_the_lowest_empty_state_percent": {"Mn 3d": 63, "O 2p": 24, "P 3p": 2, "the rest": 11}}, "structure": {"cell": {"a": 6.196, "b": 6.195, "c": 7.379, "alpha": 88.66, "beta": 65.09, "gamma": 82.62}, "sites": [["Ca", "1a", -0.0045, 0.0103, 0.0058], ["Mn", "1a", 0.2689, 0.4825, 0.1662], ["Mn", "1a", 0.591, 0.1831, 0.6934], ["P", "1a", 0.1314, 0.2227, 0.5827], ["P", "1a", 0.3763, 0.9732, 0.1918], ["P", "1a", 0.4753, 0.6935, 0.6807], ["P", "1a", 0.719, 0.4515, 0.2829], ["O", "1a", 0.1263, 0.4253, 0.4704], ["O", "1a", 0.2119, 0.7594, 0.7669], ["O", "1a", 0.2372, 0.7971, 0.1652], ["O", "1a", 0.265, 0.0243, 0.425], ["O", "1a", 0.2658, 0.2171, 0.717], ["O", "1a", 0.2989, 0.1729, 0.0912], ["O", "1a", 0.5457, 0.4856, 0.773], ["O", "1a", 0.568, 0.6361, 0.4466], ["O", "1a", 0.5873, 0.4378, 0.1497], ["O", "1a", 0.6197, 0.8733, 0.6885], ["O", "1a", 0.6377, 0.9122, 0.116], ["O", "1a", 0.7423, 0.2365, 0.3805], ["O", "1a", 0.8871, 0.1578, 0.7249], ["O", "1a", 0.9655, 0.5189, 0.1511]], "relaxed_in": "r²SCAN+U (U = 1.7 eV on Mn)", "starting_structure": "a calculated one from the Materials Project"}, "ground_state": {"method": "r²SCAN+U", "program": "our DFT code", "energy_above_hull_meV_per_atom": 27, "magnetic_order": "ferrimagnetic"}, "notes_on_the_results": {"notes": ["The remaining notes are on the crystal's structure and ground state.", "Its opposed Mn moments are equal, as in an antiferromagnet, and it counts as ferrimagnetic only because no symmetry relates their sites.", "The electrons with a U may settle in several states, and this is the lowest that a search found in this cell."]}, "run_times": {"this_property": ["Our DFT code, r²SCAN+U single point with density of states, 2 runs (21 atoms, 80 k-points, 810-point k-mesh for the density of states, spin-polarised): 3.9 to 4.5 min each on 16 vCPUs (AMD EPYC).", "Of these, the runs added for the analysis of the shells (methods run: r²SCAN+U) used 63 vCPU-minutes.", "Of these, the runs added for the analysis of the band edges (methods run: r²SCAN+U) used 73 vCPU-minutes.", "A calculation may also rest on runs that weren't added for it."]}}